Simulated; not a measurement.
{"formula": "SrO3", "space_group": "Aea2", "property": "point defect", "of": {"defect": "interstitial H"}, "method": {"name": "r²SCAN supercell at one k-point, searched from several starting structures in PBEsol, corrected for its size, and set against HSE06's band edges", "program": "VASP 6.6.1, with our DFT code for the band edges and the permittivity, and pydefect 0.10.1 for the correction", "known_error": "Hydrogen's levels were 0.07 eV from measured ones on average in eight semiconductors, though in wide gaps it came out deep where a shallow state is also seen; formation energies were 0.5 eV off for Schottky and Frenkel pairs, nearly all in halides, and a like calculation of neutral oxygen vacancies was 0.8 eV off."}, "notes": ["Charges from +1 to −1 were calculated, in a supercell of 64 atoms whose images lie 10.6 Å apart. There, at one mean-value k-point, away from Γ, VASP relaxed 13 defect structures with PBEsol, and then, with r²SCAN, the best at each charge that the defect held. A relaxation stops, often at its first step in the second functional, once it is predicted to gain under 4 meV more in the first or 8 meV in the second, and that gain is counted. One that runs out of steps may have up to 50 meV left. The size correction (after Kumagai and Oba) uses a static permittivity of 6.2 to 13.3 by axis.", "Only its likeliest places were calculated, so a lower one may have been missed. Only the nearest neighbours are listed, so longer bonds may be left out. HSE06 often makes so wide a gap too narrow, by a few tenths of an eV or, in the widest, by over 2 eV, so levels may lie further from one edge or both than is given, and one just inside the true gap may be missed. The edges' error also passes into the formation energies of charged states, and of those with a shallow or localised carrier.", "The remaining notes are on the crystal's structure and ground state.", "The gap in r²SCAN is typically 20 to 30% too narrow, by our tests."], "caution": "Some of these results are doubtful; see the notes after them.", "structure": {"cell": {"a": 5.862, "b": 6.533, "c": 5.952}, "sites": [["Sr", "4a", 0, 0, 0], ["O", "4a", 0, 0, 0.4729], ["O", "8b", 0.1199, 0.1432, 0.6168]], "relaxed_in": "r²SCAN", "starting_structure": "a calculated one, made by putting other elements into a structure from the Materials Project or the Crystallography Open Database and relaxing it with the learned potential PET-OMat"}, "values": {"host_band_gap_eV": 4.48, "stable_charges": [0, -1], "transition_levels": [{"charges": "0/-1", "above_valence_band_eV": 0.8, "below_conduction_band_eV": 3.68}], "formation_energy_with_fermi_level_at_valence_band_top_eV": {"+1": 0.99, "0": 0.52, "-1": 1.33}, "formation_energy_with_fermi_level_in_mid_gap_eV": -0.91, "growth_for_these_energies": {"chemical_potentials_from_elements_at_0_K_eV": {"H": -1.79}, "in_equilibrium_with": ["the phases into which the crystal would decompose, in its place", "solid SrO₂ from OQMD", "solid Sr(OH)₂ from the Materials Project"]}, "unpaired_electrons": {"0": 1, "-1": 0}, "capture_of_a_carrier": {"charge_before": 0, "captures": "electron", "zero_phonon_line_eV": 3.68, "relaxation_energy_eV": 1.85, "mean_phonon_energy_meV": null, "huang_rhys_factor": null, "classical_barrier_to_nonradiative_capture_eV": null, "emission_peak_if_radiative_eV": 1.83, "emission_width_at_300_K_eV": 0.89}}, "ground_state": {"method": "r²SCAN", "program": "our DFT code", "energy_above_hull_meV_per_atom": 71, "magnetic_order": "none"}, "notes_on_the_results": {"notes": ["Aligned by the mean electrostatic potential, HSE06's valence-band top lies 0.91 eV below r²SCAN's, and its conduction-band bottom 0.73 eV above r²SCAN's, whose gap is 2.84 eV with the supercell's settings. Unless it is said below, a deep level stays put while those edges move, so its depth changes by that edge's shift.", "No positive state was found to be stable in the gap (though the crossing (+1/0) lies only 0.46 eV inside the valence band).", "At a charge of 0, with one unpaired electron and 88% of the atoms' spin on two O, it has 1 O at 0.97 Å, and one O atom has moved 0.8 Å away from it. At a charge of −1, it has 1 O at 1.01 Å, and one O atom has moved 0.8 Å away from it.", "At a charge of +1 it or the atoms near it can rearrange, but the best such structure that was found misses being stable by 0.46 eV where it comes nearest: it has 1 O at 1.10 Å.", "By these energies the crystal can't form from O₂ at 1000 K and 1 bar (−1.10 eV for O), so, of the growths that its competing phases allow, the one that needs the least of that gas is taken, whether or not it is the best. These energies put the crystal 64 meV per atom above its competing phases of other formulas, so it is taken as level with them, which narrows the chemical potentials' range or fixes them. From H₂ gas at 1000 K and 1 bar, whatever else that would form, H⁺ costs −0.09 eV with the Fermi level at the valence-band top.", "At a charge of 0 the defect can capture an electron from the conduction-band bottom, which frees 3.68 eV. The atoms then rearrange, by 7.8 amu^½ Å in mass-weighted distance, and give 1.85 eV to phonons, so the emission peaks at 1.83 eV. Of that relaxation, 0.34 eV is the correction for the cell's size, mostly for the ions' polarisation beyond it. The motion and its forces are only those within the cell. An atom moves by 1.5 Å or more, so that distance is too long if a like site lies nearer. By the forces that set off that motion, the phonons' mean energy is 66 meV, and so the Huang–Rhys factor is 28. That makes the band 0.82 eV wide at half its height in the cold, and 0.89 eV at 300 K. The two states' parabolas cross 0.45 eV up, which is the classical barrier to capture without light. Any error in HSE06's gap passes into these energies. One pair of parabolas doesn't describe so long a move, so the phonons' energy, the Huang–Rhys factor and the barrier can't be trusted. The electron is taken from its band's edge, though by this method it first traps itself in this crystal, by perhaps 2.15 eV, which would lower the zero-phonon line by as much. In our tests in GaN, this method's emission peaks were 0.15 to 0.9 eV too low.", "In r²SCAN the lowest state at a charge of −1 came from the proton's own structure, and lies 0.44 eV below the best from the other starting structures. From +1 to that state the H stays bonded to O, and one O–O bond lengthens from 1.50 to 2.62 Å.", "Steam and hydrogen's other gaseous compounds are counted only as solids at 0 K, so in a crystal that hydrogen reduces easily the true formation energy is higher. With the Fermi level less than 3.15 eV below the conduction-band bottom its energy is below zero, so it would form until it had pushed the Fermi level back. No growth is in equilibrium with so unstable a crystal. Its own atoms' chemical potentials are on average 0.06 eV higher than those that are used, and one element's may be many times that, which would shift the formation energies, but not the levels."]}, "run_times": {"this_property": ["Our DFT code, r²SCAN single point (8 atoms, 96 k-points): 3 s on 4 vCPUs (AMD EPYC 9R45).", "Our DFT code, HSE06 single point (8 atoms, 108 k-points): 20 s on 16 vCPUs (AMD EPYC).", "Our DFT code, r²SCAN single point with band energies (8 atoms, 245 k-points, bands at 4 k-points): 8 s on 4 vCPUs (Intel Xeon 6975P-C).", "Our DFT code, r²SCAN DFPT Γ-point phonons, permittivity and Born charges with their ground state (8 atoms, 128 k-points, further k-points of its own for the field's response): 54 s on 4 vCPUs (Intel Xeon 6975P-C).", "pydefect, finite-size charge corrections, 18 runs: 2 to 4 s each on 4 vCPUs (AMD EPYC), summing to 50 s.", "Its runs, timed or not, include those on the perfect crystal, and any on an element, but not those behind its hull of competing phases."]}}